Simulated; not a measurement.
{"formula": "C8H6O5Pb", "space_group": "P2_1/c", "property": "orbital make-up of the electronic states", "method": {"name": "r²SCAN+rVV10, with Löwdin's projections of the states", "program": "our DFT code", "known_error": "In our tests on 61 crystals, our DFT code and VASP agreed within 0.05 eV on a centre and 1 point on a share nine times in ten, but another choice of orbitals often changes a share by 10 to 60% of itself, and typically moves a centre by 0.1 eV, or by 0.3 for an early metal's d and 0.7 for a metal's p."}, "notes": ["Our DFT code projects the states on free atoms' orbitals, made orthogonal by Löwdin's method, and our own script averages over energy, so counts and shares are approximate.", "A shell's centre is the mean energy of the middle 80% of its filled states, over all its element's atoms, and its marks are the means around their 10% and 90% points. Its count includes its share of the bonds, so a formally empty shell has one too.", "What a shell has below the lowest energy that is counted, as in the 2s bands of N, O and F, is left out, so its count can be short.", "Energies are from the valence-band top, and states are counted down to −12 eV, or −17 for Pb 6s. A shell may have gaps between its marks, so its centre is a mean and needn't be a level. Weight in a distant band can pull a mark far out, and the centre too.", "The shares of the highest filled and the lowest empty state are means over any states that are degenerate with them. Those within 0.3 eV can differ, since a flatter band nearby can outweigh that state.", "The rest of the states lies in shells that aren't named, such as most elements' outer s, or in no orbital, as between the atoms.", "These states are calculated without spin–orbit coupling, which would split Pb 6p.", "The remaining notes are on the crystal's structure and ground state.", "The gap in r²SCAN+rVV10 is typically 20 to 30% too narrow, by our tests."], "values": {"filled_shells": {"Pb 6s": {"electrons_per_atom": 1.9, "centre_eV": -4.76, "lower_mark_eV": -7.9, "upper_mark_eV": -0.3}, "Pb 6p": {"electrons_per_atom": 0.9, "centre_eV": -3.39, "lower_mark_eV": -7.2, "upper_mark_eV": -0.6}, "H 1s": {"electrons_per_atom": 0.6, "centre_eV": -5.5, "lower_mark_eV": -8.9, "upper_mark_eV": -2.3}, "C 2p": {"electrons_per_atom": 2.6, "centre_eV": -4.3, "lower_mark_eV": -9.1, "upper_mark_eV": -0.4}, "O 2p": {"electrons_per_atom": 4.8, "centre_eV": -3.01, "lower_mark_eV": -7.1, "upper_mark_eV": -0.4}}, "shares_within_0.3_eV_of_the_valence_band_top_percent": {"O 2p": 46, "C 2p": 43, "Pb 6s": 7, "Pb 6p": 1, "the rest": 2}, "shares_within_0.3_eV_of_the_conduction_band_bottom_percent": {"C 2p": 72, "O 2p": 20, "Pb 6p": 4, "H 1s": 1, "the rest": 4}, "shares_of_the_highest_filled_state_percent": {"O 2p": 44, "C 2p": 42, "Pb 6s": 10, "Pb 6p": 2, "the rest": 2}, "shares_of_the_lowest_empty_state_percent": {"C 2p": 71, "O 2p": 19, "Pb 6p": 5, "the rest": 4}}, "structure": {"cell": {"a": 10.627, "b": 7.429, "c": 10.901, "beta": 109.09}, "sites": [["Pb", "4e", 0.0348, 0.0289, 0.2021], ["H", "4e", 0.0804, 0.0948, 0.589], ["H", "4e", 0.0741, 0.6362, 0.9808], ["H", "4e", 0.323, -0.0015, 0.2163], ["H", "4e", 0.3422, 0.72, 0.95], ["H", "4e", 0.4179, 0.2254, 0.4138], ["H", "4e", 0.4388, 0.5041, 0.1478], ["C", "4e", 0.2158, 0.1141, 0.9706], ["C", "4e", 0.2338, 0.6326, 0.2068], ["C", "4e", 0.3559, 0.1377, 0.057], ["C", "4e", 0.3766, 0.642, 0.29], ["C", "4e", 0.3959, 0.063, 0.181], ["C", "4e", 0.4164, 0.7211, 0.4133], ["C", "4e", 0.4501, 0.2193, 0.011], ["C", "4e", 0.4715, 0.5653, 0.2431], ["O", "4e", 0.0032, 0.1598, 0.5983], ["O", "4e", 0.1407, 0.0097, 0.0091], ["O", "4e", 0.1469, 0.7005, 0.2506], ["O", "4e", 0.1758, 0.1863, 0.8602], ["O", "4e", 0.2065, 0.5567, 0.0978]], "relaxed_in": "r²SCAN+rVV10", "starting_structure": "a measured one from the Crystallography Open Database"}, "ground_state": {"method": "r²SCAN+rVV10", "program": "our DFT code", "energy_above_hull_meV_per_atom": 134, "magnetic_order": "none"}, "run_times": {"this_property": ["Our DFT code, r²SCAN+rVV10 single point with density of states (80 atoms, 36 k-points, 288-point k-mesh for the density of states): 4.4 min on 16 vCPUs (AMD EPYC)."]}}